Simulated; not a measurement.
{"material": "amorphous SiO₂/largely crystalline HfO₂ with an oxide layer of Sc, at 10.9×10¹⁴ cations/cm²", "family": "thinner and thicker dipole layers between amorphous silica and largely crystalline hafnia", "design": {"dopant": "Sc", "codopant": null, "share": 50, "cations": 12}, "added_cations_1e14_per_cm2": {"Sc": 10.88}, "method": "Learned potentials made this structure. NEP89 quenched the two films, and PET-MAD relaxed them, and then, with every mass set to 25 u, melted the middle of the stack at 5000 K, held it at 3200 K for 4.5 ps, cooled it to 1400 K in 9 ps and then to 100 K, and relaxed it. r²SCAN at 500 eV (PAW, Γ point, dipole correction) then relaxed it for up to 12 steps, towards 0.12 eV/Å. Atoms tagged 0 stayed where the potentials put them, and those tagged 2 moved as one body. The undoped stacks' and crystalline oxides' values were calculated beforehand in the DFT code, with the same PAW files. A threshold shift is the vacuum step of a blank, which is the same stack with a layer of HfO₂, less this stack's. The blank's layer has as many cations as this one. What HSE06 adds to the blank is taken from a blank with eight. No cell was tested for whether bonds still join the silica to the hafnia.", "check_against_measurements": "At this dose the method failed its check. With La, Al and Y, mean shifts from the blank were 0.37 V off, where predicting no shift gives 0.29, though the three came out in the measured order. From the stack with no layer, which wasn't the check's zero, they were 0.20 V off. The measured values were interpolated or scaled from other doses, and the other elements and quantities are unchecked at this one. Measured with Sc alone, in other stacks: −0.05 V for a whole film of its oxide, with fixed charge taken out (Adachi et al., ECS Transactions 11(4), 157, 2007).", "limits": "There is no silicon channel, gate metal or fixed charge, and the layer was put at the interface by hand. The potentials have no explicit long-range electrostatics. PET-MAD's energies favour large dipoles more than r²SCAN's do, so it probably exaggerates differences between layers. The slab's free faces can set its gap. The melt's height is fixed by an assumed volume for each oxide, which the added thickness mostly repeats.", "note": "This is one small glass. Its step scatters from glass to glass by 0.6 to 1.2 V, depending on the layer, so only the mean of many is a prediction. A state's shares are as the DFT code divides it among the atoms, and another division would give other shares.", "zero_of_the_shifts": "The blank only adds HfO₂ to HfO₂, which should shift nothing, yet its vacuum step lies 0.41 ± 0.05 V from that of the stack with no layer, for an unknown cause. So the zero of these shifts is unsure by about that much, and those from the blank were mostly more negative than the measured ones. This layer's mean shift is negative from the blank and positive from the stack with no layer, so the calculation doesn't show which way it moves a threshold.", "threshold_shift_of_all_cells_V": {"mean": -0.152, "standard_error": 0.078, "cells": 127, "mean_from_the_stack_with_no_layer": 0.263}, "r2SCAN": {"vacuum_step_hafnia_less_silica_eV": -1.173, "slab_gap_eV": 4.065, "highest_filled_state_shares": {"Si": 0.0, "O": 0.94, "Hf": 0.04, "Sc": 0.02}, "lowest_empty_state_shares": {"Si": 0.0, "O": 0.41, "Hf": 0.59, "Sc": 0.01}, "threshold_shift_V": -0.973, "largest_force_left_eV_per_angstrom": 0.103, "dopants": {"Sc": {"effective_coordination_number": 4.79, "oxygen_bond_angstrom": 2.075, "share_of_its_oxygens_on_Si": 0.31, "share_of_its_oxygens_on_Hf": 0.64}}, "Si_O_Si_bridges": 42, "oxygens_on_one_Si": 12, "O_O_bonds": 0}, "structure_from_the_learned_potentials": {"cell_angstrom": [10.5, 10.5, 30.0], "elements": "Si O O Si O O Si O O O O O O O O O O O Si Si O Si O O O O Si Si O O Si O O Si Si O Si O Si Si O O O O Si Si O O O O O O O Si Si O O O Si Si Si O O Si O O O Si O O O Si O Hf Hf O Hf O O O Hf O O Hf O O O O O O Hf Hf Hf O O O O Hf O Hf Hf O O Hf Hf O O Hf O Hf Hf O Hf O Hf O Hf O O O O O Hf O O Hf O O O Hf O O O O O O O O O O O Hf O Hf O O O O O O Sc O O Sc Sc O O O O Sc Sc O Sc Sc O Sc O Sc O Sc Sc O Sc O", "tags": "110110010111001001101111011001000100010100000111100100100011011010001010111222122112212221121211222211121221122221121111221122121121211221221112111111111111111111111111111111", "positions_angstrom": [[4.944, 8.634, 10.997], [3.41, 6.594, 10.013], [6.627, 9.704, 5.583], [8.848, 3.413, 14.056], [5.296, 1.678, 11.734], [6.718, 4.893, 7.777], [4.509, 2.993, 8.49], [5.874, 2.962, 9.353], [7.6, 8.615, 7.875], [7.308, 3.09, 14.484], [9.474, 6.135, 11.741], [6.213, 8.032, 10.151], [5.556, 5.339, 5.44], [1.045, 4.351, 6.101], [4.072, 9.621, 10.016], [8.348, 3.036, 8.44], [1.243, 9.675, 5.714], [7.686, 4.707, 10.306], [0.467, 6.098, 11.133], [0.204, 8.68, 6.491], [4.175, 7.582, 12.046], [6.361, 0.474, 11.762], [3.206, 1.332, 13.944], [0.549, 7.332, 10.096], [4.457, 6.346, 7.56], [9.065, 5.462, 18.31], [3.327, 6.188, 11.607], [7.862, 9.688, 6.66], [9.864, 2.401, 6.404], [0.688, 4.596, 10.517], [4.021, 10.445, 8.6], [7.293, 3.114, 5.992], [2.915, 6.08, 5.467], [0.781, 3.064, 10.048], [3.371, 5.82, 8.622], [4.822, 3.277, 6.911], [7.117, 3.914, 9.021], [7.447, 0.623, 12.907], [1.555, 5.878, 6.356], [8.239, 5.05, 11.805], [3.652, 4.265, 9.04], [3.831, 10.454, 5.48], [1.917, 5.953, 7.938], [3.85, 1.557, 8.689], [6.113, 4.17, 6.438], [0.725, 0.916, 11.178], [8.91, 8.828, 10.063], [2.976, 6.531, 17.19], [0.699, 0.498, 12.708], [1.891, 1.73, 6.332], [5.171, 9.845, 7.618], [1.936, 2.134, 10.914], [8.015, 0.734, 7.149], [0.844, 2.901, 6.837], [2.253, 5.03, 17.413], [9.223, 9.119, 5.982], [2.683, 10.059, 7.764], [0.941, 3.118, 8.45], [10.488, 8.779, 9.663], [7.393, 9.02, 9.524], [2.395, 0.167, 6.278], [1.767, 6.333, 12.103], [5.478, 9.576, 12.258], [8.362, 2.306, 6.97], [0.777, 10.028, 10.348], [4.749, 7.971, 5.561], [0.517, 7.113, 6.099], [4.431, 6.442, 5.945], [6.891, 10.462, 10.237], [0.293, 8.938, 8.098], [10.138, 1.959, 10.498], [5.069, 9.499, 6.019], [8.866, 2.362, 19.925], [6.906, 2.341, 20.504], [8.975, 5.769, 20.172], [3.678, 9.22, 22.741], [4.795, 7.471, 23.029], [6.16, 0.468, 24.502], [1.714, 1.744, 15.995], [3.676, 5.725, 22.741], [4.793, 0.47, 23.027], [3.746, 5.652, 19.829], [10.366, 4.258, 20.9], [7.459, 9.214, 24.13], [3.678, 2.222, 22.739], [10.111, 7.476, 20.862], [8.928, 5.717, 22.741], [6.204, 2.214, 22.543], [8.603, 0.464, 24.552], [7.434, 4.467, 20.371], [9.342, 9.035, 16.61], [2.21, 9.218, 24.134], [1.961, 5.288, 20.604], [3.354, 3.972, 24.553], [6.1, 2.241, 18.684], [5.089, 3.713, 20.883], [8.603, 3.963, 24.551], [4.793, 3.973, 23.027], [8.608, 7.466, 24.558], [7.455, 2.214, 24.128], [1.613, 0.312, 14.429], [5.2, 6.754, 14.705], [5.827, 1.506, 16.009], [2.207, 2.221, 24.129], [3.754, 7.626, 19.023], [0.911, 3.971, 24.503], [8.93, 9.214, 22.74], [0.749, 9.132, 20.354], [0.884, 9.919, 16.189], [10.047, 7.466, 23.033], [10.043, 3.966, 23.028], [0.958, 9.209, 22.55], [7.458, 5.715, 24.13], [0.384, 1.909, 18.287], [6.485, 9.028, 20.458], [3.359, 7.473, 24.56], [0.486, 2.24, 20.337], [10.303, 9.657, 18.567], [7.486, 0.227, 20.179], [3.348, 3.855, 17.242], [6.206, 9.212, 22.546], [6.166, 7.466, 24.503], [1.811, 0.447, 17.801], [0.201, 7.471, 16.344], [6.161, 3.969, 24.501], [2.207, 5.721, 24.133], [10.252, 0.392, 20.965], [0.954, 2.214, 22.545], [9.714, 2.086, 14.502], [6.167, 6.962, 16.545], [6.205, 5.716, 22.545], [2.769, 9.053, 14.549], [0.956, 5.715, 22.547], [7.728, 10.078, 17.459], [1.36, 5.311, 18.779], [3.354, 0.472, 24.552], [8.927, 2.213, 22.737], [4.974, 0.728, 20.906], [0.916, 7.465, 24.508], [0.912, 0.47, 24.503], [6.48, 4.98, 16.208], [5.762, 5.664, 20.325], [4.945, 7.557, 20.932], [10.044, 0.465, 23.028], [3.725, 1.094, 17.753], [9.383, 4.493, 15.12], [8.977, 3.744, 12.484], [5.22, 9.156, 18.918], [4.437, 3.533, 14.35], [3.939, 4.789, 12.036], [2.027, 8.127, 16.258], [2.195, 7.693, 20.32], [2.039, 0.606, 19.869], [5.909, 4.838, 14.215], [3.769, 2.391, 15.87], [7.44, 7.204, 20.315], [5.402, 8.94, 16.035], [8.993, 9.889, 14.956], [2.588, 9.008, 17.972], [4.689, 8.573, 14.155], [8.864, 0.791, 18.691], [7.068, 5.517, 12.766], [7.858, 0.96, 14.792], [3.869, 1.954, 19.831], [5.578, 6.55, 18.41], [5.672, 0.005, 17.397], [8.094, 7.39, 16.426], [9.614, 5.864, 16.508], [8.586, 2.152, 16.949], [3.89, 2.738, 12.578], [6.842, 3.058, 16.87], [0.98, 4.664, 16.442], [10.47, 2.849, 16.348], [2.302, 3.292, 20.404]]}, "structure_after_r2SCAN": {"cell_angstrom": [10.5, 10.5, 30.0], "elements": "Si O O Si O O Si O O O O O O O O O O O Si Si O Si O O O O Si Si O O Si O O Si Si O Si O Si Si O O O O Si Si O O O O O O O Si Si O O O Si Si Si O O Si O O O Si O O O Si O Hf Hf O Hf O O O Hf O O Hf O O O O O O Hf Hf Hf O O O O Hf O Hf Hf O O Hf Hf O O Hf O Hf Hf O Hf O Hf O Hf O O O O O Hf O O Hf O O O Hf O O O O O O O O O O O Hf O Hf O O O O O O Sc O O Sc Sc O O O O Sc Sc O Sc Sc O Sc O Sc O Sc Sc O Sc O", "tags": "110110010111001001101111011001000100010100000111100100100011011010001010111222122112212221121211222211121221122221121111221122121121211221221112111111111111111111111111111111", "positions_angstrom": [[4.987, 8.664, 10.966], [3.414, 6.61, 10.0], [6.627, 9.704, 5.583], [8.876, 3.495, 13.896], [5.319, 1.699, 11.633], [6.718, 4.893, 7.777], [4.509, 2.993, 8.49], [5.873, 2.971, 9.353], [7.6, 8.615, 7.875], [7.336, 3.196, 14.322], [9.521, 6.227, 11.682], [6.248, 8.041, 10.139], [5.556, 5.339, 5.44], [1.045, 4.351, 6.101], [4.076, 9.625, 10.007], [8.348, 3.036, 8.44], [1.243, 9.675, 5.714], [7.693, 4.805, 10.23], [0.525, 6.162, 11.121], [0.204, 8.68, 6.491], [4.204, 7.638, 12.007], [6.409, 0.525, 11.663], [3.296, 1.376, 13.823], [0.651, 7.432, 10.136], [4.457, 6.346, 7.56], [9.076, 5.572, 18.11], [3.376, 6.231, 11.596], [7.862, 9.688, 6.66], [9.864, 2.401, 6.404], [0.734, 4.672, 10.47], [4.021, 10.445, 8.6], [7.293, 3.114, 5.992], [2.915, 6.08, 5.467], [0.788, 3.129, 10.043], [3.371, 5.82, 8.622], [4.822, 3.277, 6.911], [7.117, 3.914, 9.021], [7.534, 0.711, 12.748], [1.555, 5.878, 6.356], [8.266, 5.164, 11.713], [3.652, 4.265, 9.04], [3.831, 10.454, 5.48], [1.917, 5.953, 7.938], [3.85, 1.557, 8.689], [6.113, 4.17, 6.438], [0.716, 0.989, 11.135], [8.936, 8.836, 10.058], [3.038, 6.636, 16.978], [0.698, 0.524, 12.643], [1.891, 1.73, 6.332], [5.171, 9.845, 7.618], [1.938, 2.194, 10.891], [8.015, 0.734, 7.149], [0.844, 2.901, 6.837], [2.284, 5.159, 17.244], [9.223, 9.119, 5.982], [2.683, 10.059, 7.764], [0.941, 3.118, 8.45], [10.513, 8.829, 9.665], [7.423, 9.023, 9.505], [2.395, 0.167, 6.278], [1.819, 6.328, 12.117], [5.544, 9.628, 12.193], [8.362, 2.306, 6.97], [0.773, 10.129, 10.27], [4.749, 7.971, 5.561], [0.517, 7.113, 6.099], [4.431, 6.442, 5.945], [6.909, 10.482, 10.141], [0.293, 8.938, 8.098], [10.129, 2.047, 10.498], [5.069, 9.499, 6.019], [8.899, 2.557, 19.682], [6.942, 2.538, 20.293], [9.02, 5.942, 19.959], [3.712, 9.423, 22.512], [4.829, 7.675, 22.801], [6.194, 0.672, 24.273], [1.766, 1.848, 15.818], [3.71, 5.928, 22.512], [4.827, 0.674, 22.798], [3.793, 5.825, 19.628], [10.402, 4.447, 20.683], [7.493, 9.417, 23.902], [3.712, 2.426, 22.51], [10.164, 7.661, 20.638], [8.962, 5.921, 22.513], [6.238, 2.418, 22.315], [8.637, 0.668, 24.323], [7.484, 4.658, 20.202], [9.365, 9.122, 16.481], [2.244, 9.422, 23.905], [2.009, 5.491, 20.403], [3.388, 4.175, 24.325], [6.114, 2.452, 18.479], [5.127, 3.901, 20.658], [8.637, 4.166, 24.322], [4.826, 4.176, 22.798], [8.642, 7.669, 24.329], [7.489, 2.417, 23.899], [1.691, 0.372, 14.302], [5.216, 6.843, 14.56], [5.928, 1.577, 15.83], [2.241, 2.424, 23.9], [3.8, 7.794, 18.845], [0.945, 4.174, 24.274], [8.963, 9.417, 22.512], [0.83, 9.297, 20.156], [0.903, 10.025, 16.02], [10.081, 7.669, 22.804], [10.077, 4.169, 22.799], [0.992, 9.412, 22.321], [7.492, 5.918, 23.902], [0.419, 2.04, 18.078], [6.544, 9.2, 20.241], [3.393, 7.676, 24.331], [0.526, 2.44, 20.11], [10.368, 9.783, 18.382], [7.502, 0.435, 20.04], [3.347, 3.942, 17.153], [6.24, 9.415, 22.317], [6.2, 7.669, 24.275], [1.853, 0.571, 17.622], [0.23, 7.576, 16.176], [6.195, 4.172, 24.273], [2.241, 5.924, 23.904], [10.282, 0.581, 20.714], [0.988, 2.418, 22.317], [9.737, 2.172, 14.33], [6.223, 7.046, 16.361], [6.239, 5.919, 22.316], [2.814, 9.125, 14.412], [0.99, 5.918, 22.319], [7.761, 10.12, 17.419], [1.392, 5.537, 18.586], [3.387, 0.675, 24.323], [8.961, 2.416, 22.509], [4.988, 0.961, 20.678], [0.95, 7.668, 24.28], [0.946, 0.674, 24.274], [6.518, 5.078, 16.04], [5.809, 5.842, 20.118], [5.004, 7.738, 20.72], [10.077, 0.668, 22.799], [3.788, 1.184, 17.525], [9.422, 4.58, 14.942], [8.988, 3.833, 12.33], [5.225, 9.336, 18.758], [4.488, 3.592, 14.257], [4.054, 4.864, 12.016], [2.046, 8.216, 16.102], [2.262, 7.853, 20.168], [2.088, 0.798, 19.658], [5.911, 4.945, 14.056], [3.806, 2.471, 15.763], [7.498, 7.395, 20.084], [5.468, 9.038, 15.885], [8.957, 9.982, 14.86], [2.597, 9.129, 17.812], [4.739, 8.674, 14.041], [8.924, 0.902, 18.569], [7.113, 5.67, 12.666], [7.874, 1.069, 14.658], [3.92, 2.184, 19.581], [5.626, 6.734, 18.221], [5.728, 0.098, 17.218], [8.14, 7.479, 16.239], [9.655, 5.967, 16.313], [8.626, 2.193, 16.752], [3.948, 2.78, 12.506], [6.912, 3.159, 16.68], [1.018, 4.762, 16.277], [10.51, 2.937, 16.165], [2.336, 3.49, 20.172]]}, "run_times": ["melt and quench of 2 cells with the learned potential PET-MAD, 64 runs (174 atoms): 2,165 to 7,647 s each on 4 vCPUs (AMD EPYC, Intel Xeon).", "r²SCAN relaxation, 128 runs (174 atoms): 92 to 1,336 s each on 16 vCPUs (AMD EPYC, Intel Xeon).", "HSE06 single point, 4 runs (174 atoms): 486 to 856 s each on 16 vCPUs (AMD EPYC, Intel Xeon)."]}